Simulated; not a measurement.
{"material": "amorphous Ti₇₀Zr₂₂Cu₈", "nominal_atomic_percent": {"Cu": 8.0, "Ti": 70.0, "Zr": 22.0}, "how_its_cells_were_made": "The learned potential PET-MAD-S 1.6 cooled 6 melts of about 100 atoms (starting temperature 1500 to 1700 K) at 12 to 120 K/ps, with its pressure corrected to DFT's, to 45% of their starting temperature, and then to 300 K in a few ps. VASP, in r²SCAN at one k-point, without spin, then relaxed each glass's atoms and volume at 0 K. So fast a quench leaves more disorder than a real glass has, and the composition may really crystallise or unmix.", "cell": "Number 2 of 6. One cell's values scatter about the glass's.", "atoms_in_the_cell": {"Cu": 8, "Ti": 70, "Zr": 22}, "structure": {"method": "A learned potential's quench, relaxed in r²SCAN by VASP.", "cubic_cell_side_angstrom": 12.211, "positions_angstrom": {"Cu": [[4.74, 9.43, 10.45], [9.05, 0.73, 10.46], [1.38, 11.68, 7.73], [3.45, 3.53, 7.67], [7.11, 8.87, 10.3], [8.05, 10.9, 2.89], [7.32, 9.46, 7.9], [11.19, 6.57, 3.3]], "Ti": [[2.66, 7.25, 6.87], [7.54, 6.38, 9.54], [2.76, 2.79, 1.76], [9.52, 7.53, 7.67], [3.39, 1.05, 7.53], [3.28, 5.12, 0.41], [5.24, 11.14, 8.11], [3.03, 3.28, 10.36], [5.54, 4.48, 8.69], [5.43, 0.1, 5.62], [11.02, 2.79, 9.78], [2.8, 9.7, 8.24], [7.52, 8.5, 3.19], [5.98, 6.01, 1.5], [3.43, 11.76, 10.1], [2.61, 9.9, 3.13], [1.82, 0.4, 0.16], [2.13, 7.17, 4.16], [4.03, 0.51, 2.78], [0.61, 7.23, 8.84], [7.28, 7.54, 5.85], [4.81, 5.57, 6.27], [10.5, 4.84, 7.45], [9.84, 2.86, 0.16], [11.94, 11.55, 5.79], [6.53, 2.5, 6.76], [11.9, 9.43, 7.97], [9.64, 10.26, 6.89], [5.04, 7.35, 4.02], [10.99, 1.59, 4.52], [5.22, 10.21, 3.21], [11.74, 4.12, 5.13], [9.32, 9.8, 9.46], [2.12, 4.68, 5.62], [0.09, 8.89, 3.38], [1.5, 9.45, 5.67], [2.78, 11.87, 5.35], [4.28, 1.36, 12.15], [8.08, 5.0, 11.82], [10.55, 11.12, 3.14], [5.4, 2.82, 2.02], [0.53, 7.43, 1.04], [8.73, 7.55, 12.04], [7.75, 5.13, 7.1], [0.84, 10.88, 10.32], [1.14, 5.91, 11.03], [7.39, 1.66, 12.19], [11.94, 2.0, 1.99], [6.22, 11.91, 1.37], [0.64, 10.12, 0.92], [1.4, 2.5, 4.09], [10.64, 5.62, 0.72], [10.2, 2.13, 7.23], [5.14, 6.77, 11.2], [7.21, 10.2, 5.41], [3.88, 4.99, 3.29], [9.75, 8.8, 4.71], [8.62, 6.26, 2.46], [1.28, 1.29, 9.59], [7.8, 3.65, 1.92], [8.82, 3.18, 5.21], [10.14, 8.71, 1.82], [3.8, 10.73, 0.7], [3.23, 5.99, 9.28], [0.79, 2.04, 6.68], [6.75, 1.3, 3.73], [9.24, 1.15, 2.16], [9.45, 5.99, 5.21], [5.32, 1.67, 9.3], [10.24, 3.9, 2.88]], "Zr": [[0.96, 4.38, 8.45], [10.4, 5.77, 10.11], [8.85, 10.82, 0.06], [6.32, 8.97, 0.66], [2.34, 8.53, 10.92], [4.18, 2.57, 4.97], [5.61, 3.81, 11.47], [7.87, 0.14, 8.08], [11.33, 0.31, 12.01], [6.37, 11.58, 10.74], [4.41, 9.38, 5.89], [1.02, 4.99, 2.5], [0.58, 3.36, 11.99], [6.66, 4.87, 4.33], [8.09, 3.13, 9.3], [10.98, 12.07, 8.67], [3.49, 7.7, 1.53], [8.86, 0.18, 5.26], [11.32, 8.69, 11.1], [1.05, 12.07, 3.14], [11.99, 7.02, 6.02], [5.34, 7.77, 8.29]]}}, "density": {"method": "The volume that VASP's r²SCAN gave after the learned potential's quench.", "known_error": "Against 31 measured amorphous metals it was 3% high on average, and its root-mean-square error in a change was 9%.", "g_per_cm3": 5.35}, "resistivity": {"method": "Calculated by the Kubo–Greenwood formula, in r²SCAN without spin, by our plane-wave PAW DFT code, at 500 eV on a shifted 3×3×3 mesh. The formula's delta function is broadened to a half-width of 0.1 eV at 1/e of its height. The conductivity is averaged over the axes. The structure is VASP's relaxed one, with no thermal motion, so the temperature enters only by the Fermi function. Spin–orbit coupling, localisation beyond the cell, and a real sample's impurities, voids and surfaces are left out.", "known_error": "It narrowly missed our bar on 93 measured amorphous metals with under 40% of Mn, Fe and Co. It was about 10% low on average, and the root-mean-square error of the logarithm was 26% (32% among films), against 53% for one constant. By a split made afterwards, the 71 that are based on transition metals give 21% against 28%, with 83% of clearly different pairs in the right order, where our bar is 85%. All ten that measure over 300 µΩ cm came out at 0.4 to 0.7 of that. Only one of the 93 held nitrogen, and none was a boride or phosphide of an early transition metal.", "cautions": ["Some of these results are doubtful; see the notes after them."], "at_300_k_microohm_cm": 187.0, "at_other_broadenings_microohm_cm": {"0.05 eV": 190.0, "0.2 eV": 181.0, "0.4 eV": 169.0}, "notes_on_the_results": {"cautions": ["In this cell, the program found no broadening at which the conductivity is level at 300 K.", "Among the checked alloys that were calculated at 100 to 200 µΩ cm, one constant did as well as this method (22%), so a small difference from another such alloy may not be real."]}}, "density_of_states": {"method": "Our sums over the same levels, in r²SCAN without spin, by our plane-wave PAW DFT code, each broadened by exp(−x²/s²) with s = 0.15 eV, and counting both spins.", "known_error": "It wasn't checked against measurements. A measured Sommerfeld coefficient is larger than the bare one, by the electrons' coupling to vibrations and spins.", "at_the_fermi_level_per_ev_and_atom": 1.1}, "run_times": ["r²SCAN ground state and Kubo–Greenwood sums in our DFT code (100 atoms): 364 s on 16 vCPUs (AMD EPYC)."]}